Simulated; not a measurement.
{"formula": "CsTlIBr", "space_group": "R3m", "property": "effective masses", "method": {"name": "r²SCAN+rVV10 without spin–orbit coupling or phonons, as the bare bands' conductivity masses, averaged over each edge's carriers at 300 K", "program": "The DFT code and BoltzTraP2 26.3.1", "known_error": "Without spin–orbit coupling, masses in compounds of Tl, Pb, Bi, Po or At can be far off, and in our tests on two lead chalcogenides were about four times the measured ones or more."}, "notes": ["A carrier's mass is the harmonic mean over directions.", "The distance to the next band is the least at one k-point, among the states within 0.1 eV of the edge.", "Spin–orbit coupling on its heavy atoms can change the masses markedly.", "Coordinates of k are in the reciprocal axes of the conventional cell.", "The remaining notes are on the crystal's structure and ground state.", "Without spin–orbit coupling, the gap in r²SCAN+rVV10 of a halide of Tl or Pb is typically about 10% too narrow.", "With spin–orbit coupling a gap in r²SCAN+rVV10 is usually too narrow, so it needn't be nearer the real one than the gap without."], "values": {"electron_mass_mₑ": 0.4, "electron_masses_by_direction_mₑ": {"in the ab plane": 0.35, "along c": 0.54}, "electron_density_of_states_mass_mₑ": 0.4, "effective_density_of_conduction_states_at_300_K_per_cm3": 6.3e+18, "conduction_bottom_at": "zone-boundary point k = (0, 0, 1.5)", "distance_to_the_next_conduction_band_eV": 1.34, "hole_mass_mₑ": 2.3, "hole_masses_by_direction_mₑ": {"in the ab plane": 4.8, "along c": 1.1}, "hole_density_of_states_mass_mₑ": 3.2, "effective_density_of_valence_states_at_300_K_per_cm3": 1.5e+20, "valence_top_at": "zone-boundary point k = (0, 0, 1.5)", "distance_to_the_next_valence_band_eV": 0.48}, "structure": {"cell": {"a": 4.874, "c": 25.944}, "sites": [["Cs", "3a", 0, 0, 0], ["Tl", "3a", 0, 0, 0.157], ["I", "3a", 0, 0, 0.5688], ["Br", "3a", 0, 0, 0.7514]], "relaxed_in": "r²SCAN+rVV10", "starting_structure": "a calculated one from the Alexandria database"}, "ground_state": {"method": "r²SCAN+rVV10", "program": "dft", "energy_above_hull_meV_per_atom": 67, "magnetic_order": "none"}, "run_times": {"this_property": ["r²SCAN+rVV10 single point with band energies, 4 runs (4 atoms, 50 k-points): from 6 s (bands at 42 k-points) to 14 s (bands at 222 k-points) on 4 vCPUs, summing to 41 s.", "r²SCAN+rVV10 single point with band energies, 2 runs (4 atoms, 50 k-points, bands at 320 k-points): 12 to 15 s each on 16 vCPUs (Intel Xeon).", "BoltzTraP2, band interpolation and Boltzmann transport (4 atoms, 2 bands, 359 irreducible k-points): 14 s on 4 vCPUs (AMD EPYC).", "Together these used 11 vCPU-minutes."]}}